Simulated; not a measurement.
{"formula": "K2Cd2Te2Se", "space_group": "C2/m", "property": "electric field gradients and quadrupole couplings", "method": {"name": "r²SCAN+rVV10", "program": "dft", "known_error": "In our tests on 74 crystals, 83 quadrupole couplings of various elements lay typically 10% from the measured ones, and within 25% four times in five, though small ones can be far off."}, "notes": ["The gradients are for atoms at rest. Vzz is the tensor's principal value of largest size. A coupling is the size of eQVzz/h, for the isotope's tabulated quadrupole moment Q (Stone, IAEA, INDC(NDS)-0833, 2021).", "Spin–orbit coupling is left out, which can move the gradients at and beside Te. In our tests it moved some heavy elements' by next to nothing, and Bi's in Bi₂Se₃ by over half.", "The remaining notes are on the crystal's structure and ground state.", "The gap in r²SCAN+rVV10 is typically 20 to 30% too narrow, by our tests.", "With spin–orbit coupling a gap in r²SCAN+rVV10 is usually too narrow, so it needn't be nearer the real one than the gap without."], "caution": "Some of these results are doubtful; see the notes after them.", "structure": {"cell": {"a": 14.835, "b": 4.559, "c": 8.277, "beta": 121.91}, "sites": [["K", "4i", 0.4388, 0, 0.6846], ["Cd", "4i", 0.194, 0, 0.0798], ["Te", "4i", 0.1823, 0, 0.7143], ["Se", "2a", 0, 0, 0]], "relaxed_in": "r²SCAN+rVV10", "starting_structure": "a calculated one from the Alexandria database"}, "values": {"sites": {"K": {"Vzz_1e21_V_per_m2": 2.37, "asymmetry": 0.09, "Vzz_axis": "at 87° to its shortest bond (to Se)", "isotope": "39K", "quadrupole_coupling_size_MHz": 3.45, "highest_NQR_line_MHz": 1.73}, "Cd": {"Vzz_1e21_V_per_m2": 3.14, "asymmetry": 0.99}, "Te": {"Vzz_1e21_V_per_m2": -13.4, "asymmetry": 0.51}, "Se": {"Vzz_1e21_V_per_m2": 28.8, "asymmetry": 0.07}}}, "ground_state": {"method": "r²SCAN+rVV10", "program": "dft", "energy_above_hull_meV_per_atom": 19, "magnetic_order": "none"}, "notes_on_the_results": {"notes": ["Where the asymmetry is near 1, Vzz's sign and axis say little."]}, "run_times": {"this_property": ["r²SCAN+rVV10 single point with electric field gradients (7 atoms, 189 k-points): 35 s on 4 vCPUs (Intel Xeon)."]}}